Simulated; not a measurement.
{"formula": "Co3Ti(PO4)4", "space_group": "Pm", "property": "electric field gradients and quadrupole couplings", "method": {"name": "r²SCAN+U (U = 2.3 eV on Co and 1.4 eV on Ti)", "program": "dft", "known_error": "In our tests on 74 crystals, none a known magnet or with a U, 83 quadrupole couplings lay typically 10% from the measured ones, but small ones can be far off, and in four salts with nearly degenerate d orbitals Fe's Mössbauer splittings were mostly 1.6 to 3 times too large."}, "notes": ["The gradients are for atoms at rest. Vzz is the tensor's principal value of largest size. A coupling is the size of eQVzz/h, for the isotope's tabulated quadrupole moment Q (Stone, IAEA, INDC(NDS)-0833, 2021). A site's number counts its element's sites in the structure's order.", "The gradients are those of the magnetic state, whose order, uneven filling of the orbitals or slight distortion can give a site a gradient or an asymmetry that the structure's symmetry forbids. Where it makes a site's atoms differ, the largest is given. An NQR line leaves out the hyperfine field of that order, which would split it.", "The remaining notes are on the crystal's structure and ground state.", "In our tests on oxides, the gap in r²SCAN with a U missed measured ones by 0.5 eV on average, and was about as often too wide as too narrow.", "r²SCAN+U can choose the wrong magnetic order, or give one to a crystal that really has none."], "caution": "Some of these results are doubtful; see the notes after them.", "structure": {"cell": {"a": 4.798, "b": 5.805, "c": 9.795, "beta": 91.22}, "sites": [["Co", "1a", 0, 0, 0], ["Co", "1a", 0.4038, 0, 0.4971], ["Co", "1b", 0.5221, 0.5, 0.0486], ["Ti", "1b", 0.9136, 0.5, 0.5501], ["P", "1a", 0.5546, 0, 0.1781], ["P", "1a", 0.8836, 0, 0.6831], ["P", "1b", 0.0693, 0.5, 0.8716], ["P", "1b", 0.3316, 0.5, 0.3665], ["O", "1a", 0.1921, 0, 0.6672], ["O", "1a", 0.2395, 0, 0.1509], ["O", "1a", 0.6189, 0, 0.3279], ["O", "1a", 0.8075, 0, 0.8348], ["O", "1b", 0.1216, 0.5, 0.7163], ["O", "1b", 0.2897, 0.5, 0.2143], ["O", "1b", 0.6406, 0.5, 0.4069], ["O", "1b", 0.7571, 0.5, 0.8896], ["O", "2c", 0.1791, 0.299, 0.4408], ["O", "2c", 0.2217, 0.2943, 0.9415], ["O", "2c", 0.6986, 0.207, 0.1031], ["O", "2c", 0.7378, 0.2098, 0.6097]], "relaxed_in": "r²SCAN+U (U = 2.3 eV on Co and 1.4 eV on Ti)", "starting_structure": "a calculated one from the Alexandria database"}, "values": {"sites": {"Co1": {"Vzz_1e21_V_per_m2": 8.77, "asymmetry": 0.25, "Vzz_axis": "towards a neighbouring O", "isotope": "59Co", "quadrupole_coupling_size_MHz": 89.0, "highest_NQR_line_MHz": 19.0}, "Co2": {"Vzz_1e21_V_per_m2": 10.1, "asymmetry": 0.33, "Vzz_axis": "at 77° to its shortest bond (to O)", "isotope": "59Co", "quadrupole_coupling_size_MHz": 103, "highest_NQR_line_MHz": 21.8}, "Co3": {"Vzz_1e21_V_per_m2": 18.8, "asymmetry": 0.42, "Vzz_axis": "along b", "isotope": "59Co", "quadrupole_coupling_size_MHz": 191, "highest_NQR_line_MHz": 40.2}, "Ti": {"Vzz_1e21_V_per_m2": 5.83, "asymmetry": 0.73, "isotope": "49Ti", "quadrupole_coupling_size_MHz": 34.8, "highest_NQR_line_MHz": 7.04}, "P1": {"Vzz_1e21_V_per_m2": -3.28, "asymmetry": 0.39}, "P2": {"Vzz_1e21_V_per_m2": -2.68, "asymmetry": 0.46}, "P3": {"Vzz_1e21_V_per_m2": -1.46, "asymmetry": 0.07}, "P4": {"Vzz_1e21_V_per_m2": -3.15, "asymmetry": 0.48}, "O1": {"Vzz_1e21_V_per_m2": 8.82, "asymmetry": 0.37, "isotope": "17O", "quadrupole_coupling_size_MHz": 5.46, "highest_NQR_line_MHz": 1.6}, "O2": {"Vzz_1e21_V_per_m2": 9.25, "asymmetry": 0.29, "isotope": "17O", "quadrupole_coupling_size_MHz": 5.72, "highest_NQR_line_MHz": 1.69}, "O3": {"Vzz_1e21_V_per_m2": 9.04, "asymmetry": 0.2, "isotope": "17O", "quadrupole_coupling_size_MHz": 5.59, "highest_NQR_line_MHz": 1.67}, "O4": {"Vzz_1e21_V_per_m2": 9.3, "asymmetry": 0.16, "isotope": "17O", "quadrupole_coupling_size_MHz": 5.76, "highest_NQR_line_MHz": 1.72}, "O5": {"Vzz_1e21_V_per_m2": 8.87, "asymmetry": 0.16, "isotope": "17O", "quadrupole_coupling_size_MHz": 5.49, "highest_NQR_line_MHz": 1.64}, "O6": {"Vzz_1e21_V_per_m2": 9.4, "asymmetry": 0.03, "isotope": "17O", "quadrupole_coupling_size_MHz": 5.82, "highest_NQR_line_MHz": 1.75}, "O7": {"Vzz_1e21_V_per_m2": 8.9, "asymmetry": 0.17, "isotope": "17O", "quadrupole_coupling_size_MHz": 5.51, "highest_NQR_line_MHz": 1.64}, "O8": {"Vzz_1e21_V_per_m2": 9.13, "asymmetry": 0.08, "isotope": "17O", "quadrupole_coupling_size_MHz": 5.65, "highest_NQR_line_MHz": 1.69}, "O9": {"Vzz_1e21_V_per_m2": -7.01, "asymmetry": 0.92, "isotope": "17O", "quadrupole_coupling_size_MHz": 4.34, "highest_NQR_line_MHz": 1.16}, "O10": {"Vzz_1e21_V_per_m2": -9.24, "asymmetry": 0.5, "isotope": "17O", "quadrupole_coupling_size_MHz": 5.72, "highest_NQR_line_MHz": 1.64}, "O11": {"Vzz_1e21_V_per_m2": -8.25, "asymmetry": 0.88, "isotope": "17O", "quadrupole_coupling_size_MHz": 5.11, "highest_NQR_line_MHz": 1.38}, "O12": {"Vzz_1e21_V_per_m2": 8.44, "asymmetry": 0.55, "isotope": "17O", "quadrupole_coupling_size_MHz": 5.23, "highest_NQR_line_MHz": 1.49}}}, "ground_state": {"method": "r²SCAN+U", "program": "dft", "energy_above_hull_meV_per_atom": 47, "magnetic_order": "antiferromagnetic", "kind_of_order_is_decided_in_this_method": false}, "notes_on_the_results": {"notes": ["By Löwdin's projections, Co1's d orbitals hold 6.84 electrons, and dxy + dx²−y² − (dxz + dyz)/2 − dz² is +0.65, with z along the axis of Vzz; Co2's d orbitals hold 7.18 electrons, and dxy + dx²−y² − (dxz + dyz)/2 − dz² is +0.22, with z along the axis of Vzz; Co3's d orbitals hold 6.83 electrons, and dxy + dx²−y² − (dxz + dyz)/2 − dz² is +0.67, with z along the axis of Vzz. These counts move charge from anions to cations, so they compare only between sites with like neighbours, and to about 0.03 electron. A positive imbalance makes Vzz more positive, but uneven p orbitals, which aren't counted, often outweigh it.", "Where the asymmetry is near 1, Vzz's sign and axis say little.", "The remaining notes are on the crystal's structure and ground state.", "Against the structure on which the magnetic orders were first compared, the lowest one's relaxation strains the crystal by up to 1.2% and shifts atoms by up to 0.08 Å.", "The electrons with a U may settle in several states, and this is the lowest that a search found in this cell."]}, "run_times": {"this_property": ["r²SCAN+U single point with electric field gradients (48 atoms, 84 k-points, spin-polarised): 1.8 min on 16 vCPUs (AMD EPYC).", "r²SCAN+U single point (48 atoms, 84 k-points, spin-polarised): 2.5 min on 16 vCPUs (AMD EPYC).", "Together these used 70 vCPU-minutes."]}}